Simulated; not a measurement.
{"material": "amorphous SiO₂/largely crystalline HfO₂ with an oxide layer of Pa, at 3.6×10¹⁴ cations/cm²", "family": "thinner and thicker dipole layers between amorphous silica and largely crystalline hafnia", "design": {"dopant": "Pa", "codopant": null, "share": 50, "cations": 4}, "added_cations_1e14_per_cm2": {"Pa": 3.63}, "method": "Learned potentials made this structure. NEP89 quenched the two films, and PET-MAD relaxed them, and then, with every mass set to 25 u, melted the middle of the stack at 5000 K, held it at 3200 K for 4.5 ps, cooled it to 1400 K in 9 ps and then to 100 K, and relaxed it. r²SCAN at 500 eV (PAW, Γ point, dipole correction) then relaxed it for up to 12 steps, towards 0.12 eV/Å. Atoms tagged 0 stayed where the potentials put them, and those tagged 2 moved as one body. The undoped stacks' and crystalline oxides' values were calculated beforehand in the DFT code, with the same PAW files. A threshold shift is the vacuum step of a blank, which is the same stack with a layer of HfO₂, less this stack's. The blank's layer has as many cations as this one. What HSE06 adds to the blank is taken from a blank with eight. No cell was tested for whether bonds still join the silica to the hafnia.", "check_against_measurements": "At this dose the method failed its check. With La, Al and Y, mean shifts from the blank were 0.165 V off, where predicting no shift gives 0.166, though the three came out in the measured order. From the stack with no layer, which wasn't the check's zero, they were 0.05 V off. The measured values were interpolated or scaled from other doses, and the other elements and quantities are unchecked at this one. No measured shift was compared for Pa.", "limits": "There is no silicon channel, gate metal or fixed charge, and the layer was put at the interface by hand. The potentials have no explicit long-range electrostatics. PET-MAD's energies favour large dipoles more than r²SCAN's do, so it probably exaggerates differences between layers. The slab's free faces can set its gap. The melt's height is fixed by an assumed volume for each oxide, which the added thickness mostly repeats.", "note": "This is one small glass. Its step scatters from glass to glass by 0.6 to 1.2 V, depending on the layer, so only the mean of many is a prediction. A state's shares are as the DFT code divides it among the atoms, and another division would give other shares.", "zero_of_the_shifts": "The blank only adds HfO₂ to HfO₂, which should shift nothing, yet its vacuum step lies 0.21 ± 0.05 V from that of the stack with no layer, for an unknown cause. So the zero of these shifts is unsure by about that much, and those from the blank were mostly more negative than the measured ones.", "threshold_shift_of_all_cells_V": {"mean": -0.233, "standard_error": 0.067, "cells": 126, "mean_from_the_stack_with_no_layer": -0.027}, "r2SCAN": {"vacuum_step_hafnia_less_silica_eV": -1.299, "slab_gap_eV": 3.406, "highest_filled_state_shares": {"O": 0.95, "Si": 0.0, "Hf": 0.04, "Pa": 0.01}, "lowest_empty_state_shares": {"O": 0.12, "Si": 0.0, "Hf": 0.0, "Pa": 0.88}, "threshold_shift_V": -0.781, "largest_force_left_eV_per_angstrom": 0.133, "dopants": {"Pa": {"effective_coordination_number": 5.14, "oxygen_bond_angstrom": 2.144, "share_of_its_oxygens_on_Si": 0.38, "share_of_its_oxygens_on_Hf": 0.62}}, "Si_O_Si_bridges": 42, "oxygens_on_one_Si": 12, "O_O_bonds": 0}, "structure_from_the_learned_potentials": {"cell_angstrom": [10.5, 10.5, 28.0], "elements": "O O O O O Si O Si O O O O Si O Si O Si O Si O O O O Si O Si Si Si O Si O O O Si O Si Si O Si Si O O Si O O Si O Si O O O O O O O Si Si O O O O Si O O O O O O Si O O Si O Hf O O O O Hf Hf O O Hf O O Hf O O Hf O Hf O O O O O Hf O Hf O O O O O O O Hf O O O Hf Hf Hf O O Hf O Hf Hf O O O Hf Hf Hf O O O O O O Hf Hf Hf O O Hf O O O O O O Hf O Pa Pa O O O O Pa O Pa O O O O", "tags": "00010111010101100110000000010110111000000010110111001100010111111011110112222121121122112121222212112222122121122112121222111122211211121111121211111111111111", "positions_angstrom": [[1.98, 3.914, 7.8], [7.871, 2.614, 7.918], [5.545, 5.747, 6.422], [4.798, 7.791, 9.969], [4.013, 0.08, 5.842], [10.456, 0.868, 15.108], [5.863, 2.752, 10.515], [1.491, 5.31, 11.214], [9.98, 6.447, 5.04], [8.655, 1.012, 9.86], [4.756, 4.007, 8.19], [2.703, 1.453, 12.306], [0.583, 4.335, 8.53], [6.902, 9.468, 9.999], [2.729, 10.273, 12.074], [0.914, 9.46, 8.779], [7.845, 2.907, 6.303], [1.255, 9.62, 12.126], [1.999, 0.077, 9.368], [8.814, 4.104, 5.782], [8.344, 1.584, 5.467], [6.611, 7.559, 8.099], [1.002, 4.284, 5.386], [5.262, 9.753, 6.458], [1.362, 9.98, 6.266], [8.335, 0.04, 5.99], [10.143, 5.045, 5.88], [10.25, 9.537, 12.709], [5.351, 8.254, 5.834], [0.839, 7.007, 13.771], [1.34, 1.372, 10.146], [2.798, 0.661, 8.093], [4.746, 6.838, 12.388], [7.942, 10.422, 10.837], [5.089, 2.109, 14.152], [9.176, 7.733, 5.678], [5.084, 4.227, 6.62], [10.095, 8.07, 6.975], [2.203, 3.553, 6.212], [0.196, 9.522, 7.331], [6.27, 3.27, 6.052], [4.989, 9.603, 8.045], [2.235, 2.411, 11.033], [9.394, 0.018, 7.245], [7.175, 0.736, 12.043], [4.806, 3.719, 9.768], [2.123, 1.965, 5.907], [4.371, 6.519, 10.858], [9.111, 9.536, 11.555], [4.872, 6.446, 14.9], [6.756, 10.362, 6.329], [8.835, 9.25, 5.061], [3.791, 9.734, 13.132], [9.478, 2.16, 15.397], [10.26, 2.956, 8.702], [2.582, 0.539, 6.494], [6.294, 7.138, 6.552], [3.07, 10.035, 10.479], [7.734, 7.048, 5.871], [1.547, 1.069, 15.529], [8.397, 3.546, 10.428], [4.997, 5.66, 13.51], [3.809, 4.54, 13.335], [0.105, 1.857, 17.694], [5.154, 5.173, 10.409], [10.331, 5.324, 7.483], [3.403, 3.008, 10.119], [0.637, 5.224, 9.856], [8.791, 2.52, 9.246], [2.81, 6.127, 10.754], [3.7, 4.014, 5.804], [5.843, 8.638, 9.071], [8.686, 2.241, 19.291], [1.763, 7.22, 21.432], [5.26, 0.537, 22.96], [0.012, 0.85, 21.134], [5.259, 3.344, 22.898], [1.111, 3.41, 14.261], [8.763, 1.97, 21.427], [5.256, 0.939, 17.235], [9.853, 10.261, 16.141], [1.76, 0.537, 22.955], [3.621, 3.604, 18.813], [5.976, 8.749, 14.138], [5.264, 8.597, 22.906], [5.264, 7.221, 21.436], [6.357, 4.872, 13.133], [1.417, 9.739, 18.316], [3.513, 9.885, 22.531], [10.48, 7.197, 17.288], [0.014, 9.887, 22.53], [0.473, 5.971, 14.966], [3.512, 0.851, 21.14], [8.763, 5.784, 22.957], [5.258, 5.783, 22.96], [7.016, 8.629, 20.955], [10.49, 8.47, 18.845], [0.012, 6.103, 21.138], [7.082, 8.517, 18.806], [5.199, 7.788, 19.237], [1.761, 5.783, 22.953], [3.512, 6.104, 21.137], [1.759, 3.344, 22.892], [7.012, 6.105, 21.144], [2.252, 7.669, 14.163], [3.506, 3.373, 20.942], [0.01, 4.633, 22.522], [5.198, 2.203, 19.296], [0.012, 8.624, 20.952], [3.59, 2.315, 17.094], [10.498, 3.523, 18.757], [3.508, 4.634, 22.524], [5.261, 1.969, 21.431], [2.884, 4.641, 16.003], [8.243, 5.128, 15.682], [7.014, 9.887, 22.536], [8.595, 4.694, 18.679], [1.761, 1.969, 21.424], [8.721, 6.144, 17.26], [1.766, 8.595, 22.901], [8.761, 3.345, 22.896], [0.007, 3.375, 20.939], [3.379, 8.534, 18.708], [3.978, 8.201, 14.965], [1.656, 5.905, 16.882], [7.294, 7.477, 17.179], [7.01, 3.378, 20.945], [7.012, 0.854, 21.146], [8.764, 8.596, 22.909], [8.826, 3.652, 13.176], [6.813, 2.475, 17.292], [7.01, 4.634, 22.529], [6.845, 3.632, 18.898], [1.98, 0.988, 17.619], [8.758, 7.32, 19.352], [8.767, 0.538, 22.957], [9.758, 4.144, 14.922], [1.912, 2.226, 19.286], [1.781, 7.413, 19.339], [5.217, 4.747, 18.67], [10.2, 8.165, 13.569], [3.521, 8.627, 20.95], [0.005, 4.514, 16.953], [8.764, 7.223, 21.437], [6.52, 10.345, 18.278], [7.179, 3.181, 12.149], [2.997, 3.04, 14.601], [4.437, 10.169, 15.759], [3.105, 7.625, 16.862], [1.564, 3.731, 11.659], [8.94, 9.778, 18.694], [8.511, 0.938, 17.357], [0.804, 6.129, 12.399], [5.838, 0.16, 13.972], [10.104, 0.379, 13.606], [6.933, 0.515, 15.799], [1.886, 4.739, 18.588], [3.762, 10.456, 18.276]]}, "structure_after_r2SCAN": {"cell_angstrom": [10.5, 10.5, 28.0], "elements": "O O O O O Si O Si O O O O Si O Si O Si O Si O O O O Si O Si Si Si O Si O O O Si O Si Si O Si Si O O Si O O Si O Si O O O O O O O Si Si O O O O Si O O O O O O Si O O Si O Hf O O O O Hf Hf O O Hf O O Hf O O Hf O Hf O O O O O Hf O Hf O O O O O O O Hf O O O Hf Hf Hf O O Hf O Hf Hf O O O Hf Hf Hf O O O O O O Hf Hf Hf O O Hf O O O O O O Hf O Pa Pa O O O O Pa O Pa O O O O", "tags": "00010111010101100110000000010110111000000010110111001100010111111011110112222121121122112121222212112222122121122112121222111122211211121111121211111111111111", "positions_angstrom": [[1.98, 3.914, 7.8], [7.871, 2.614, 7.918], [5.545, 5.747, 6.422], [4.93, 7.727, 10.13], [4.013, 0.08, 5.842], [10.09, 0.836, 15.118], [5.958, 2.637, 10.365], [1.511, 5.297, 11.213], [9.98, 6.447, 5.04], [8.532, 1.225, 10.132], [4.756, 4.007, 8.19], [2.66, 1.423, 12.305], [0.583, 4.335, 8.53], [6.902, 9.521, 9.961], [2.661, 10.278, 11.992], [0.914, 9.46, 8.779], [7.845, 2.907, 6.303], [1.189, 9.651, 12.109], [1.976, 0.093, 9.346], [8.814, 4.104, 5.782], [8.344, 1.584, 5.467], [6.611, 7.559, 8.099], [1.002, 4.284, 5.386], [5.262, 9.753, 6.458], [1.362, 9.98, 6.266], [8.335, 0.04, 5.99], [10.143, 5.045, 5.88], [10.205, 9.481, 12.713], [5.351, 8.254, 5.834], [0.865, 6.92, 13.829], [1.342, 1.392, 10.128], [2.798, 0.661, 8.093], [4.775, 6.415, 12.522], [7.858, 10.421, 10.931], [4.419, 1.542, 15.004], [9.176, 7.733, 5.678], [5.084, 4.227, 6.62], [10.095, 8.07, 6.975], [2.203, 3.553, 6.212], [0.196, 9.522, 7.331], [6.27, 3.27, 6.052], [4.989, 9.603, 8.045], [2.239, 2.411, 11.055], [9.394, 0.018, 7.245], [7.038, 0.615, 12.175], [4.859, 3.649, 9.748], [2.123, 1.965, 5.907], [4.459, 6.388, 10.941], [9.066, 9.498, 11.539], [4.806, 5.835, 15.057], [6.756, 10.362, 6.329], [8.835, 9.25, 5.061], [3.78, 9.686, 12.935], [9.13, 2.15, 15.291], [10.26, 2.956, 8.702], [2.582, 0.539, 6.494], [6.294, 7.138, 6.552], [3.031, 10.003, 10.425], [7.734, 7.048, 5.871], [1.169, 1.034, 15.576], [8.396, 3.78, 10.269], [4.876, 5.171, 13.594], [3.598, 4.159, 13.51], [-0.494, 1.779, 17.679], [5.255, 5.08, 10.409], [10.331, 5.324, 7.483], [3.46, 2.983, 10.19], [0.674, 5.253, 9.837], [8.78, 2.604, 9.235], [2.883, 6.055, 10.783], [3.7, 4.014, 5.804], [5.837, 8.621, 9.094], [8.049, 2.02, 19.267], [1.135, 7.012, 21.408], [4.633, 0.329, 22.936], [-0.615, 0.642, 21.109], [4.632, 3.136, 22.873], [0.927, 3.382, 14.336], [8.136, 1.762, 21.403], [4.654, 0.732, 17.071], [9.524, 10.235, 16.178], [1.133, 0.329, 22.931], [2.97, 3.461, 18.733], [5.663, 8.326, 14.214], [4.636, 8.389, 22.882], [4.636, 7.013, 21.412], [6.137, 4.231, 13.184], [0.857, 9.563, 18.535], [2.886, 9.678, 22.507], [9.857, 7.066, 17.251], [-0.613, 9.68, 22.505], [0.401, 5.92, 15.028], [2.884, 0.644, 21.115], [8.135, 5.577, 22.933], [4.63, 5.576, 22.935], [6.389, 8.421, 20.93], [9.862, 8.283, 18.836], [-0.615, 5.896, 21.113], [6.477, 8.357, 18.771], [4.616, 7.64, 19.244], [1.133, 5.576, 22.929], [2.884, 5.896, 21.113], [1.131, 3.136, 22.868], [6.384, 5.897, 21.12], [2.342, 7.48, 14.188], [2.878, 3.166, 20.918], [-0.618, 4.425, 22.498], [4.582, 2.01, 19.265], [-0.616, 8.416, 20.927], [2.983, 2.043, 17.177], [9.841, 3.404, 18.767], [2.881, 4.426, 22.499], [4.634, 1.762, 21.406], [2.475, 4.415, 16.647], [7.996, 5.211, 15.405], [6.386, 9.679, 22.511], [7.935, 4.463, 18.506], [1.134, 1.761, 21.4], [8.121, 5.99, 17.16], [1.138, 8.387, 22.877], [8.134, 3.138, 22.872], [-0.62, 3.167, 20.915], [2.795, 8.375, 18.748], [3.96, 7.619, 15.293], [1.13, 5.808, 17.223], [6.601, 7.257, 17.158], [6.383, 3.17, 20.92], [6.385, 0.647, 21.122], [8.136, 8.388, 22.885], [8.871, 3.725, 13.011], [6.242, 2.217, 17.214], [6.383, 4.427, 22.504], [6.187, 3.362, 18.864], [1.346, 0.771, 17.69], [8.137, 7.13, 19.316], [8.14, 0.33, 22.932], [9.565, 4.137, 14.879], [1.331, 1.987, 19.288], [1.169, 7.128, 19.22], [4.625, 4.544, 18.683], [10.261, 8.124, 13.595], [2.894, 8.42, 20.926], [-0.49, 4.441, 16.972], [8.136, 7.015, 21.413], [6.014, 10.179, 18.108], [7.345, 3.057, 11.936], [2.696, 2.901, 14.978], [4.261, 9.594, 15.845], [2.706, 7.307, 17.003], [1.511, 3.713, 11.626], [8.356, 9.585, 18.629], [7.976, 0.767, 17.346], [0.832, 6.104, 12.416], [5.53, -0.236, 14.032], [9.927, 0.3, 13.607], [6.751, 0.219, 15.626], [1.146, 4.533, 18.878], [3.177, 10.222, 18.121]]}, "run_times": ["melt and quench of 2 cells with the learned potential PET-MAD, 64 runs (158 atoms): 2,570 to 5,644 s each on 4 vCPUs (AMD EPYC, Intel Xeon).", "r²SCAN relaxation, 128 runs (158 atoms): 248 to 4,506 s each on 16 vCPUs (AMD EPYC, Intel Xeon).", "HSE06 single point, 4 runs (158 atoms): 393 to 903 s each on 16 vCPUs (AMD EPYC, Intel Xeon)."]}